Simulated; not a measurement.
{"formula": "MgPt4CuAl2", "space_group": "R-3m", "property": "orbital make-up of the electronic states", "method": {"name": "r²SCAN, with Löwdin's projections of the states", "program": "our DFT code", "known_error": "In our tests on 61 crystals, our DFT code and VASP agreed within 0.05 eV on a centre and 1 point on a share nine times in ten, but another choice of orbitals often changes a share by 10 to 60% of itself, and typically moves a centre by 0.1 eV, or by 0.3 for an early metal's d and 0.7 for a metal's p."}, "notes": ["Our DFT code projects the states on free atoms' orbitals, made orthogonal by Löwdin's method, and our own script averages over energy, so counts and shares are approximate.", "A shell's centre is the mean energy of the middle 80% of its filled states, over all its element's atoms, and its marks are the means around their 10% and 90% points. Its count includes its share of the bonds, so a formally empty shell has one too.", "Energies are from the Fermi level, and states are counted down to −12 eV, or −17 for Al 3p. A shell may have gaps between its marks, so its centre is a mean and needn't be a level. Weight in a distant band can pull a mark far out, and the centre too.", "Densities of states are of both spins, and are converged to about 5%, except beside narrow peaks and in dips. Those at the Fermi level are averaged over about 0.1 eV, so beside a steep edge they take in its tail.", "The rest of the states lies in shells that aren't named, such as most elements' outer s, or in no orbital, as between the atoms. Most metals' empty p shells aren't projected on, so their neighbours' counts and shares take in part of that weight.", "These states are calculated without spin–orbit coupling, which would split Pt 5d."], "values": {"filled_shells": {"Pt 5d": {"electrons_per_atom": 9.2, "centre_eV": -3.94, "lower_mark_eV": -6.0, "upper_mark_eV": -1.8}, "Cu 3d": {"electrons_per_atom": 9.7, "centre_eV": -2.73, "lower_mark_eV": -4.7, "upper_mark_eV": -1.6}, "Al 3p": {"electrons_per_atom": 2.4, "centre_eV": -4.7, "lower_mark_eV": -7.8, "upper_mark_eV": -1.0}}, "states_at_the_fermi_level_per_eV_per_atom": 0.41, "mean_states_per_eV_per_atom_in_ranges_from_the_fermi_level": {"−1.5 to 0 eV": 0.39, "−0.3 to 0 eV": 0.48, "0 to 0.3 eV": 0.36, "0 to 1.5 eV": 0.3}, "shares_at_the_fermi_level_percent": {"Pt 5d": 50, "Al 3p": 23, "Cu 3d": 3, "the rest": 24}, "states_at_the_fermi_level_per_eV_per_atom_of_its_element": {"Pt 5d": 0.41, "Cu 3d": 0.11, "Al 3p": 0.37}}, "structure": {"cell": {"a": 4.319, "c": 21.192}, "sites": [["Mg", "3a", 0, 0, 0], ["Pt", "6c", 0, 0, 0.1257], ["Pt", "6c", 0, 0, 0.3763], ["Cu", "3b", 0, 0, 0.5], ["Al", "6c", 0, 0, 0.2485]], "relaxed_in": "r²SCAN", "starting_structure": "a calculated one from the Alexandria database"}, "ground_state": {"method": "r²SCAN", "program": "our DFT code", "energy_above_hull_meV_per_atom": 55, "magnetic_order": "none"}, "notes_on_the_results": {"notes": ["Within 1.5 eV of the Fermi level the density of states, per eV and atom and averaged over about 0.1 eV, is highest (0.82) at the lower end of that range. Within 1.5 eV of the Fermi level it is lowest (0.17) at −0.70 eV."]}, "run_times": {"this_property": ["Our DFT code, r²SCAN single point with density of states (8 atoms, 10×10×10 k-mesh, 18×18×18 k-mesh for the density of states): 24 s on 16 vCPUs (AMD EPYC)."]}}